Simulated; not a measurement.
{"formula": "TiPt2Al2", "space_group": "Pmmn", "property": "plasma frequency and Fermi velocity", "method": {"name": "r²SCAN", "program": "The DFT code and BoltzTraP2 26.3.1", "known_error": "In our tests on 28 metals, its plasma frequencies missed the measured ones by 13% in the median and were mostly too high, most of all in the magnets Fe and FeSn, at 1.7 and 2.6 times the measured."}, "notes": ["BoltzTraP2 interpolated the bands from 512 irreducible k-points. The sums over the Fermi surface are at 300 K, without spin–orbit coupling. The plasma frequency is Drude's, unscreened. All electrons are taken to have one mean free path λ, which isn't calculated. Correlations that make electrons heavier are left out."], "structure": {"origin_choice": 2, "cell": {"a": 4.256, "b": 4.258, "c": 9.171}, "sites": [["Ti", "2a", 0.25, 0.25, 0.1853], ["Pt", "2b", 0.25, 0.75, 0.3388], ["Pt", "2b", 0.25, 0.75, 0.9762], ["Al", "2a", 0.25, 0.25, 0.5073], ["Al", "2a", 0.25, 0.25, 0.8218]], "relaxed_in": "r²SCAN", "starting_structure": "a calculated one from the Alexandria database"}, "values": {"plasma_frequency_eV": 3.65, "rms_fermi_velocity_1e5_m_per_s": 4.25, "resistivity_times_mean_free_path_1e-16_ohm_m2": 16.7, "lowest_plasma_frequency_eV": 1.8, "highest_plasma_frequency_eV": 4.42, "resistivity_times_mean_free_path_along_best_axis_1e-16_ohm_m2": 11.7, "resistivity_times_mean_free_path_along_worst_axis_1e-16_ohm_m2": 52.9}, "ground_state": {"method": "r²SCAN", "program": "dft", "energy_above_hull_meV_per_atom": 52, "magnetic_order": "none"}, "notes_on_the_results": {"notes": ["The plasma frequency is 4.42 eV along a, 4.14 along b and 1.80 along c, with a root mean square of 3.65. On their own k-mesh, these sums have 0.47 states per eV and atom at the Fermi level.", "The resistivity times λ is 11.7 × 10⁻¹⁶ Ω m² along a, 13.2 along b and 52.9 along c, with a harmonic mean of 16.7."]}, "run_times": {"this_property": ["r²SCAN single point with band energies, 5 runs (10 atoms, 294 k-points): from 5 s (bands at 92 k-points) to 13 s (bands at 512 k-points) on 16 vCPUs (AMD EPYC), summing to 46 s.", "BoltzTraP2, band interpolation and Boltzmann transport, 3 runs (10 atoms, 6 bands): from 4 s (216 irreducible k-points) to 5 s (92 irreducible k-points) on 4 vCPUs (AMD EPYC), summing to 13 s.", "Together these used 13 vCPU-minutes."]}}